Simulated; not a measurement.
{"material": "amorphous Ga₂O₃", "defect": "Al in place of Ga", "method": "These results are calculated by density functional theory, in the hybrid HSE06 unless a key names another functional. The film is modelled by 6 periodic cells, with no surface, which were chosen from 8 for a low energy and a wide gap. First the learned potential PET-MAD-S 1.6 quenched them from the melt at about 50 K/ps, with springs to keep hot anions from pairing. r²SCAN then aged each by keeping whichever of over 100 local disturbances lowered it, and r²SCAN+rVV10 relaxed it to zero stress. Plain r²SCAN then relaxed its atoms once more. Each site is a random Ga atom of a cell. The film only relaxes about the defect, and isn't melted or annealed with it, so an impurity that was there during growth may be bonded otherwise. Our plane-wave PAW DFT code relaxed each charge at fixed volume and spin, first in r²SCAN (500 eV) from distorted starts and from the neighbouring charges' structures, and then in HSE06 (450 eV) from the best of those, at the k-point (¼, ¼, ¼), with Γ too for the band edges. Spin–orbit coupling and zero-point motion are left out. Charged cells have Kumagai and Oba's correction, and vertical levels that of Gake et al., both in our own code, with the film's dielectric constants from perturbation theory in r²SCAN, at Γ in one to three of its cells.", "known_error": "In our tests, mostly on vacancies, H and main-group guests in oxides and nitrides, a site's thermodynamic level in HSE06 moved by 0.05 eV in VASP at the same structures (root mean square), by 0.2 in a cell four times as large, and by 0.2 with 60% more starts, which moved a mean of six sites by 0.1. Most hardly moved, and a few by 1 eV or more. Those starts moved HSE06's vertical levels by 0.4 eV, and formation energies in both HSE06 and r²SCAN by 0.2, apart from two sites in Si₃N₄. Where we compared them, HSE06's gaps of such cells lay from about 1.5 eV under measured ones (SiO₂ and AlN) to about 1 over (Nb₂O₅), so whether a level near an edge is in a real film's gap isn't settled.", "check_against_measurements": "In HSE06, eleven vertical levels in amorphous oxides were 0.9 eV from measured absorption, photoemission and detrapping energies (root mean square), which misses our bar of 0.6, though an absorption also has the attraction that these leave out. The error in a change was 1.2 eV, against 2.1 for predicting none. HSE06's thermodynamic levels in two silicate glasses failed against redox potentials in melts: under 80% of pairs were in order, and changes were worse than predicting none. A melt compensates each charge and these cells don't, and the errors follow the defect's charge, by about 1 eV for each unit.", "definitions": "A level is the Fermi level at which two relaxed charges are equal in energy, whatever barrier lies between them. A vertical level keeps the atoms of its first charge, and has no attraction between electron and hole. Each method's edges are its own highest filled and lowest empty levels of the same cell with nothing added. They can be tail states, and they and the film's own traps can lie on the miscoordinated atoms that a fast quench leaves. U is the level at which a charge gains an electron less that at which it loses one. It is given only at sites where every carrier is on or beside the defect, and the spin on the Al changes in both steps with no bond between anions made or broken, so its mean needn't be the difference of the mean levels. A carrier counts as spread if under about half of it lies in a sphere of 15 atoms' volume. So small a cell can't hold a shallow, hydrogen-like state. A state with no unpaired electron is spin-restricted. Each method has its own state of each charge, which is the lowest that it found, except that one with a spread carrier has to be 0.7 eV lower to count, and one with a carrier trapped elsewhere 0.5 eV. Charges that weren't tried can be lower, as the film itself can trap further carriers. A bond is any contact within 0.45 Å of the covalent radii's sum that no third atom bridges at over 80°. Formation energies have the Fermi level at the method's own valence edge, and exchange atoms with fcc Al and α-Ga. They leave out what the glass itself gained, where undoing the defect shows a gain. If the Al held all the change, its formal valence would be the charge plus 3. An atom's spin or share is that in its Voronoi cell.", "charges_tried": ["+1", "0", "−1"], "site": "6 of 6", "place_angstrom": [1.14, 9.29, 4.59], "bonds_of_the_Ga_that_was_there_in_r2scan": "O at 1.90, O at 1.93, O at 1.93, O at 1.96, O at 2.07 Å", "the_host_cells_atoms_by_number_of_bonds_in_r2scan": {"Ga": {"4": 22, "5": 18, "6": 2}, "O": {"2": 3, "3": 56, "4": 4}}, "structure_before_relaxing_made_from_the_r2scan_host": {"lattice_angstrom": [[10.767, -0.296, 0.068], [-0.297, 10.896, -0.041], [0.068, -0.041, 10.843]], "positions_angstrom": {"Ga1": [8.13, 7.17, 9.25], "Ga2": [4.79, 4.86, 0.23], "Ga3": [2.76, 0.01, 2.78], "Ga4": [1.93, 0.48, 8.75], "Ga5": [10.46, 2.01, 8.88], "Ga6": [9.62, 10.47, 2.36], "Ga7": [2.63, 6.65, 9.75], "Ga8": [4.43, 1.13, 6.6], "Ga9": [5.37, 4.27, 3.19], "Ga10": [-0.05, 8.77, 7.74], "Ga11": [5.37, 4.88, 6.39], "Ga12": [1.69, 6.55, 6.71], "Ga13": [8.33, 4.07, 7.97], "Ga14": [5.57, 1.28, 2.25], "Ga15": [6.08, 7.31, 3.98], "Ga16": [6.95, 11.04, 4.67], "Ga17": [4.02, 10.32, 0.0], "Ga18": [9.45, 6.31, 5.85], "Ga19": [8.25, 4.19, 0.0], "Ga20": [6.28, 8.05, 6.69], "Ga21": [5.65, 3.15, 8.64], "Ga22": [2.65, 7.14, 3.75], "Ga23": [8.39, 2.48, 2.87], "Ga24": [3.41, 2.12, 11.18], "Ga25": [9.33, 2.96, 5.45], "Ga26": [10.01, 5.32, 2.82], "Ga27": [4.48, 9.49, 4.92], "Ga28": [5.53, 7.92, 10.11], "Ga29": [7.33, 6.42, 1.52], "Ga30": [8.85, 9.33, 5.57], "Ga31": [0.51, 1.8, 3.92], "Ga32": [7.67, 0.89, 7.79], "Ga33": [1.18, 8.7, 1.13], "Ga34": [2.63, 3.78, 7.97], "Ga35": [0.85, 4.3, 10.81], "Ga36": [6.8, 9.46, 1.71], "Ga37": [7.45, 1.35, 10.71], "Ga38": [3.2, 9.1, 7.88], "Ga39": [9.34, 10.01, 10.29], "Ga40": [2.76, 3.79, 5.13], "Ga41": [2.18, 4.18, 2.38], "O42": [0.66, 10.89, 3.37], "O43": [6.39, 8.95, 4.95], "O44": [4.17, 9.08, 9.45], "O45": [4.62, 4.16, 4.86], "O46": [1.85, 3.05, 0.83], "O47": [8.11, 0.2, 9.44], "O48": [8.92, 5.49, 1.32], "O49": [6.5, -0.11, 2.95], "O50": [2.04, 2.83, 3.69], "O51": [9.03, 2.27, 7.66], "O52": [2.38, 5.37, 3.85], "O53": [0.07, 2.28, 5.57], "O54": [6.5, 7.65, 8.47], "O55": [3.31, 2.58, 6.48], "O56": [-0.04, 7.01, 7.15], "O57": [5.67, 0.92, 0.41], "O58": [4.03, 4.42, 1.88], "O59": [1.33, 8.23, 2.96], "O60": [5.92, 6.48, 5.75], "O61": [3.74, 1.43, 2.11], "O62": [6.7, 3.9, 7.17], "O63": [8.67, 10.06, 3.92], "O64": [8.17, 10.5, 0.97], "O65": [7.73, 10.59, 6.42], "O66": [5.39, 0.42, 5.21], "O67": [0.04, 0.58, 9.38], "O68": [8.01, 1.86, 4.66], "O69": [8.22, 2.55, 1.02], "O70": [10.43, 9.47, 0.98], "O71": [10.1, 3.4, 10.07], "O72": [6.35, 2.79, 2.83], "O73": [1.39, 9.46, 8.58], "O74": [2.65, 9.86, 1.26], "O75": [4.5, 3.23, 10.19], "O76": [6.45, 5.7, 3.11], "O77": [9.35, 8.56, 9.07], "O78": [8.32, 7.74, 6.36], "O79": [4.35, 6.46, 10.46], "O80": [1.32, 7.36, -0.02], "O81": [1.92, 4.76, 6.51], "O82": [9.19, 4.58, 6.39], "O83": [7.26, 7.95, 2.61], "O84": [0.71, 5.12, 1.68], "O85": [3.22, 0.03, 7.41], "O86": [4.56, 8.86, 6.66], "O87": [2.82, 10.2, 4.4], "O88": [4.4, 4.49, 7.96], "O89": [2.01, 4.9, 9.48], "O90": [1.53, 2.37, 8.52], "O91": [10.02, 1.42, 2.63], "O92": [5.3, 9.14, 0.75], "O93": [4.32, 7.93, 3.7], "O94": [5.84, 1.42, 7.87], "O95": [7.25, 7.6, 0.01], "O96": [9.37, 3.82, 3.69], "O97": [3.19, 0.66, 10.14], "O98": [7.31, 2.98, 9.57], "O99": [10.65, 9.31, 6.05], "O100": [2.78, 7.21, 8.01], "O101": [6.56, 5.01, 0.49], "O102": [8.53, 5.39, 9.23], "O103": [2.04, 7.79, 5.41], "O104": [9.96, 6.56, 4.15], "Al105": [1.14, 9.29, 4.59]}}, "gap_in_hse06_ev": 3.7, "gap_in_r2scan_ev": 2.48, "levels": [{"charges": "+1/0", "above_valence_edge_in_hse06_ev": 0.72, "below_conduction_edge_in_hse06_ev": 2.97, "above_valence_edge_in_r2scan_ev": -0.05, "notes_on_hse06": ["Here a carrier lies mainly on the film's atoms beyond the defect's first neighbours at charge +1, in a trap that the film has anyway or that the defect made."]}, {"charges": "0/−1", "above_valence_edge_in_hse06_ev": null, "below_conduction_edge_in_hse06_ev": null, "notes_on_hse06": ["Here there is no value, as a carrier is spread over the cell at charge −1."]}], "states_in_hse06": [{"charge": "+1", "unpaired_electrons": 1, "carriers": "some trapped elsewhere in the film", "lowest_of_the_charges_tried_at_fermi_levels": "below 0.72 eV", "formation_energy_in_r2scan_ev": -2.81, "correction_included_in_hse06_ev": 0.13, "bonds_of_the_added_Al": "O at 1.84, O at 1.85, O at 1.86, O at 1.88, O at 1.99 Å", "atoms_with_most_spin": [{"atom": "O55", "spin": 0.77, "from_the_added_atom_angstrom": 4.8, "bonds": "Ga at 1.92, Ga at 2.01, Ga at 2.32 Å"}, {"atom": "O88", "spin": 0.23, "from_the_added_atom_angstrom": 6.8, "bonds": "Ga at 1.86, Ga at 1.92, Ga at 2.00 Å"}], "other_minima": [{"uncorrected_energy_over_this_in_hse06_ev": 0.33, "unpaired_electrons": 1}, {"uncorrected_energy_over_this_in_hse06_ev": 0.49, "unpaired_electrons": 1}], "unpaired_electrons_tried_in_either_method": [1], "starts": {"HSE06": 3, "r²SCAN": 9}, "largest_force_ev_per_angstrom": 0.031, "relaxed_positions_of_atoms_that_moved_over_0.15_angstrom": {"Ga34": [2.42, 3.88, 8.03], "O62": [6.63, 4.12, 7.4], "O88": [4.23, 4.09, 7.7]}}, {"charge": "0", "unpaired_electrons": 0, "lowest_of_the_charges_tried_at_fermi_levels": "above 0.72 eV", "formation_energy_in_r2scan_ev": -2.86, "bonds_of_the_added_Al": "O at 1.84, O at 1.84, O at 1.85, O at 1.88, O at 2.00 Å", "unpaired_electrons_tried_in_either_method": [0], "starts": {"HSE06": 1, "r²SCAN": 8}, "largest_force_ev_per_angstrom": 0.015}, {"charge": "−1", "unpaired_electrons": 1, "carriers": "some spread over the cell", "bonds_of_the_added_Al": "O at 1.84, O at 1.84, O at 1.85, O at 1.88, O at 2.00 Å", "atoms_with_most_spin": [{"atom": "Ga5", "spin": 0.02, "from_the_added_atom_angstrom": 6.0, "bonds": "O at 1.85, O at 1.86, O at 1.87, O at 1.90 Å"}], "unpaired_electrons_tried_in_either_method": [1], "starts": {"HSE06": 2, "r²SCAN": 11}, "largest_force_ev_per_angstrom": 0.02}]}